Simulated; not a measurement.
{"formula": "TmCd", "space_group": "Pm-3m", "property": "relaxed structure and ground state", "method": {"name": "HSEsol", "program": "our DFT code", "in_general": "The crystal is relaxed with density functional theory in our DFT code, a plane-wave PAW code, using HSEsol, a hybrid of PBEsol with a quarter of exact exchange at short range, with spin. DFT starts from a learned potential's guess (PET-MAD or PET-OMat) where that lies near the starting structure, and from the starting structure too where the guess goes far. A few collinear magnetic orders are tried wherever a moment survives, and the relaxation keeps the starting symmetry unless such an order lowers it. All this is at 0 K, for perfectly ordered crystals, without zero-point energy, spin–orbit coupling, a Hubbard U or long-range dispersion forces. Here r²SCAN relaxes each crystal first and searches its magnetic orders. HSEsol then relaxes it again on a coarser k-mesh, and its energy is corrected to the usual mesh by the change that r²SCAN shows between the two. In HSE06, where we tested it, that leaves an error of about 2 meV per atom in an insulator, and up to 20 in a metal. Where both functionals give a crystal no moments and a gap of over 0.15 eV, and r²SCAN shows that the coarser mesh displaces its structure, that is corrected in the same way.", "caveats": ["Holding 4f in the core can leave false steps in formation energy against La and Lu, which keep it in the valence. We haven't measured them in HSEsol. A frozen 4f shell overstates the lanthanides' contraction. In our r²SCAN tests against measured cells, insulators' volumes were typically 2% too large with Pr or Nd and 1 to 2% too small with Dy to Tm, against 0.5% too large with Y, La or Lu.", "HSEsol keeps HSE06's screening length, which HSE06's authors chose partly by its agreement with 13 solids' measured band gaps.", "Our PAW files hold the 4f electrons of Tm in the core, as those of a trivalent ion, so its 4f moments and levels are left out unless a method treats that shell by name."]}, "notes": ["Tm is calculated as trivalent, with its 4f electrons held in the core, so their moment and levels are left out. Its PAW file is pslibrary's, regenerated by Quantum ESPRESSO 7.5's atomic code with an added f projector that was set by agreement with VASP.", "Holding 4f in the core can leave false steps in formation energy against La and Lu, which keep it in the valence. We haven't measured them in HSEsol. A frozen 4f shell overstates the lanthanides' contraction. In our r²SCAN tests against measured cells, insulators' volumes were typically 2% too large with Pr or Nd and 1 to 2% too small with Dy to Tm, against 0.5% too large with Y, La or Lu.", "HSEsol began from r²SCAN's result, and ran on a coarser k-mesh. Its energy is corrected to the usual mesh by the change that r²SCAN shows between the two, which in a metal leaves it uncertain by 5 to 20 meV per atom."], "structure": {"cell": {"a": 3.644}, "sites": [["Tm", "1a", 0, 0, 0], ["Cd", "1b", 0.5, 0.5, 0.5]], "relaxed_in": "HSEsol", "starting_structure": "a measured one from the Crystallography Open Database", "before_relaxation": {"space_group": "Pm-3m", "cell": {"a": 3.645}, "sites": [["Tm", "1a", 0, 0, 0], ["Cd", "1b", 0.5, 0.5, 0.5]]}}, "values": {"volume_Å3_per_atom": 24.2, "density_g_per_cm3": 9.65, "formation_energy_eV_per_atom": -0.368, "band_gap_eV": 0.0, "magnetic_order_without_4f_moments": "none"}, "measured": ["Measured at an unlisted temperature: a = 3.645 Å (Dopovidi Akademii Nauk Ukrains'koi RSR, page 1025, 1966; COD 1524774). The relaxed volume is 0.1% smaller."], "notes_on_the_results": {"notes": ["Relaxed TmCd: space group Pm-3m, 2 atoms in the primitive cell, 24.20 Å³ per atom, 9.65 g/cm³", "Neighbours: Tm has 8 Cd at 3.16 Å and 6 Tm at 3.64 Å. Cd has 8 Tm at 3.16 Å and 6 Cd at 3.64 Å.", "Formation energy: −0.368 eV per atom, from hcp Tm (space group P6_3/mmc, with weak ferromagnetic 5d moments in HSEsol) and hcp Cd (space group P6_3/mmc).", "Magnetism: no moments. Tm's 4f moment is left out, since its 4f electrons are held in the core. No lower state with moments came from a search in r²SCAN.", "r²SCAN had relaxed the crystal to 24.67 Å³ per atom.", "Band gap (HSEsol): none, so it is a metal."]}, "run_times": {"this_calculation": ["The learned potential PET-OMat, first guess at the structure, which DFT may not use (2 atoms): 10 s on 4 vCPUs (Intel Xeon).", "Our DFT code, r²SCAN single point, 10 runs: from 3 s (2 atoms, 1,024 k-points, spin-polarised, light settings) to 8 s (2 atoms, 4,394 k-points) on 4 vCPUs, summing to 51 s.", "Our DFT code, r²SCAN relaxation, 2 runs (2 atoms, 5 steps): 5 s (2,048 k-points) and 10 s (4,394 k-points) on 4 vCPUs.", "Our DFT code, HSEsol relaxation (2 atoms, 864 k-points, 4 steps): 2.5 min on 16 vCPUs (AMD EPYC).", "Together these used 45 vCPU-minutes."]}}